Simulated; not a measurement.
{"conductor": "RuSi (CsCl type)", "space_group": "Pm-3m (221)", "shape": "a free-standing wire along [100]", "atoms_in_the_bare_cut's_repeat": "Ru6Si6", "nominal_diameter_nm_at_r²SCAN's_lattice": 0.81, "series": ["The wires of RuSi (CsCl type) along [100]", "Conductors' bare wires of about 0.8 nm in diameter"], "about": "The ballistic conductance counts the channels that are open along the current, with the atoms at rest. It's the most that this perfect periodic structure could pass, with ideal contacts, and isn't a resistivity: a real line conducts far less once it's longer than a mean free path, and roughness can scatter its surface's states most.", "method": "Plane-wave PAW DFT in VASP, in r²SCAN, PBEsol, RPBE and PBEsol+SOC, at 450 eV, with the datasets Si and Ru_pv, about 11 Å of vacuum and no dipole correction. The structure is r²SCAN's, and in PBEsol and RPBE it's scaled evenly to that method's own bulk volume, without being relaxed again. PBEsol+SOC adds spin–orbit coupling to PBEsol's converged potential, without further self-consistency. The self-consistent run, which gives the work function, has a Gaussian smearing of 0.06 eV, and k-points that span 60 Å or more. In its fixed potential we took the bands and their slopes at 98 k-points in r²SCAN, on a mesh that is 5 times as fine near the Fermi level. Our own script then continued each level linearly across its cell of that mesh, found the chemical potential at 300 K, and averaged the number of open channels over the electrons' energies. The bulk's values are calculated likewise, along the same direction. The nominal diameter and cross-section are those of a cylinder that holds the conductor's atoms at the bulk's mean volume for an atom. The excess energy is at 0 K, over as much of the bulk crystal as its atoms make. 1 fΩ m² is 10⁻¹⁵ Ω m², and one quantum is 77.5 µS.", "structure_found_by": "Of the round cuts of about this diameter through the crystal, we took the one that breaks the fewest bonds for its girth and keeps near the formula, by a count of bonds and not by DFT. It keeps r²SCAN's bulk lattice along its axis, in the shortest repeat. PBEsol relaxed all its atoms, both as cut and from a shaken start with no symmetry. The shaken one ended no lower, to within 5 meV, so r²SCAN then relaxed the other. Longer repeats and other packings weren't searched, so it needn't be the lowest form, and a real wire might reconstruct or break up. r²SCAN's relaxation has 0.1 eV of smearing, and k-points that span 80 Å or more. With those it also tried a start with parallel moments and one with mixed signs. The cell is 0.006 eV lower with moments, so it was relaxed again with them, and the other methods start from those. Each method's final run also started from larger moments, whose state is taken, with no further relaxation, if it's over 3 meV lower. r²SCAN was also searched again with its final run's settings, from parallel and mixed moments, and the lowest settled state is taken if it's over 3 meV lower, in that method alone and with no further relaxation. Another magnetic order may be lower still.", "tests": "Our sums gave free electrons' exact conductance within 1% in one, two and three dimensions, but they can miscount at a node or a small gap, usually upwards, unless the mesh there is very fine. Several metals' bulk conductances are within about 1% of those that a second code, our DFT code, gave by another method, and CoSi's and CuAl2's within 3%. A finer mesh moved most tested bulks' by at most about 1%. In six wires, of Cu, Ru, Mo, NiAl, CoSi and NbAs, a cutoff of 600 eV, 5 Å more vacuum or denser k-points in the self-consistent run moved r²SCAN's conductance by at most 1.3%, its excess energy by 0.2% and its work function by 0.09 eV (2%). Two other settings matter more. ", "lab_check": "The conductance hasn't been checked against measurements. The work functions missed our check, on 24 clean faces of ten elements, in films of 1.5 nm or more, against Derry, Kern and Worth's recommended values (as arXiv:1902.07811 quotes them). On average r²SCAN's were 0.28 eV (5.9%) off, PBEsol's 0.20 eV (4.2%) and RPBE's 0.41 eV (8.7%), mostly too low, where our mark was 5%. Their changes between faces were 38 to 43% off, against a mark of 35%, though about 89% had the right sign.", "doubts": ["Some of these results are doubtful; see the notes after them."], "results": {"r²SCAN": {"ballistic_conductance_along": {"[100]": {"in_quanta_of_2e2_over_h": 6.07, "per_area_of_the_cross_section_per_fOhm_m2": 0.921, "the_bulk's_per_fOhm_m2": 0.433, "over_the_bulk's": 2.13, "quanta_with_the_chemical_potential_shifted_by_eV": {"-0.2": 5.81, "-0.1": 6.34, "+0.1": 5.53, "+0.2": 5.12}, "percent_in_the_up_spin": 42, "conductivity_over_the_bulk's_if_all_states_had_one_lifetime": 0.869}}, "density_of_states_at_the_chemical_potential_per_eV_and_atom_of_the_conductor": 0.617, "the_bulk's_density_of_states": 0.118, "work_function_eV": 4.46, "excess_energy_eV_per_atom": 0.891, "excess_energy_per_nominal_surface_J_m2": 2.32, "moments_in_the_atoms'_spheres_muB": {"least": -0.01, "most": 0.14, "sum": 0.55}}, "PBEsol": {"lengths_scaled_by": 0.9982, "ballistic_conductance_along": {"[100]": {"in_quanta_of_2e2_over_h": 6.14, "per_area_of_the_cross_section_per_fOhm_m2": 0.935, "the_bulk's_per_fOhm_m2": 0.455, "over_the_bulk's": 2.06, "quanta_with_the_chemical_potential_shifted_by_eV": {"-0.2": 5.3, "-0.1": 6.9, "+0.1": 5.22, "+0.2": 5.09}, "conductivity_over_the_bulk's_if_all_states_had_one_lifetime": 0.782}}, "density_of_states_at_the_chemical_potential_per_eV_and_atom_of_the_conductor": 0.879, "the_bulk's_density_of_states": 0.129, "work_function_eV": 4.51, "excess_energy_eV_per_atom": 0.975, "excess_energy_per_nominal_surface_J_m2": 2.55, "moments_in_the_atoms'_spheres_muB": "none"}, "RPBE": {"lengths_scaled_by": 1.011, "ballistic_conductance_along": {"[100]": {"in_quanta_of_2e2_over_h": 6.19, "per_area_of_the_cross_section_per_fOhm_m2": 0.92, "the_bulk's_per_fOhm_m2": 0.444, "over_the_bulk's": 2.07, "quanta_with_the_chemical_potential_shifted_by_eV": {"-0.2": 4.97, "-0.1": 6.75, "+0.1": 5.22, "+0.2": 5.11}, "conductivity_over_the_bulk's_if_all_states_had_one_lifetime": 0.756}}, "density_of_states_at_the_chemical_potential_per_eV_and_atom_of_the_conductor": 0.986, "the_bulk's_density_of_states": 0.135, "work_function_eV": 4.34, "excess_energy_eV_per_atom": 0.768, "excess_energy_per_nominal_surface_J_m2": 1.96, "moments_in_the_atoms'_spheres_muB": "none"}, "PBEsol+SOC": {"lengths_scaled_by": 0.9982, "ballistic_conductance_along": {"[100]": {"in_quanta_of_2e2_over_h": 5.93, "per_area_of_the_cross_section_per_fOhm_m2": 0.904, "the_bulk's_per_fOhm_m2": 0.439, "over_the_bulk's": 2.06, "quanta_with_the_chemical_potential_shifted_by_eV": {"-0.2": 5.54, "-0.1": 6.53, "+0.1": 5.24, "+0.2": 5.17}, "conductivity_over_the_bulk's_if_all_states_had_one_lifetime": 0.727}}, "density_of_states_at_the_chemical_potential_per_eV_and_atom_of_the_conductor": 0.857, "the_bulk's_density_of_states": 0.129}}, "agreement_on_the_conductance_per_area": {"[100]": {"range_across_methods_as_percent_of_their_mean": 3, "it_is": "above the bulk's in every method"}}, "inside_the_wire": {"about": "In r²SCAN. The shares of the conductance along [100] weigh each state by its projections on the atoms' spheres, which favour d orbitals.", "a_bond_joins_atoms_of_the_ideal_cut_within_A": 3.03, "percent_of_the_bulk's_bonds_lost": 31, "mean_change_in_a_bond's_length_percent": -2.2, "widest_distance_across_between_nuclei_A": 7.0, "percent_of_atoms_that_lost_a_bond": 83, "percent_of_the_conductance_on_those": 89}, "structure_in_r²SCAN": {"repeat_A": [[2.9158, 0.0, 0.0]], "currents'_directions": {"[100]": [1.0, 0.0, 0.0]}, "atoms_A": [["Ru", 0.0, 3.956, 7.323], ["Si", 1.458, 5.354, 8.721], ["Si", 1.458, 5.337, 5.745], ["Si", 1.458, 2.377, 8.705], ["Ru", 0.0, 6.72, 7.222], ["Ru", 0.0, 3.854, 10.087], ["Si", 1.458, 2.482, 5.849], ["Ru", 0.0, 3.869, 4.555], ["Ru", 0.0, 1.187, 7.235], ["Ru", 0.0, 6.779, 10.147], ["Si", 1.458, 7.999, 8.653], ["Si", 1.458, 5.285, 11.366]], "their_moments_muB": [0.05, -0.01, 0.0, 0.0, 0.13, 0.13, 0.0, 0.08, 0.08, 0.15, -0.01, -0.01]}, "notes_on_the_results": {"doubts": ["It has moments in r²SCAN, unlike the bulk in these runs. r²SCAN tends to overestimate a metal's moments, so they may be too large or spurious.", "The methods differ by over half on the largest moment, which is part of their spread.", "Its moments gain only 6 meV, on few k-points, and weren't checked on denser ones, which removed some such gains in other wires."]}, "run_times": ["r²SCAN relaxation of a bulk crystal, in VASP, 2 runs (2 atoms): 12 to 34 s each on 16 vCPUs (AMD EPYC).", "r²SCAN bands of a bulk crystal, in VASP (2 atoms): 191 s on 16 vCPUs (AMD EPYC).", "PBEsol relaxation of a bulk crystal, in VASP, 2 runs (2 atoms): 7 to 14 s each on 16 vCPUs (Intel Xeon).", "PBEsol bands of a bulk crystal, in VASP (2 atoms): 105 s on 16 vCPUs (Intel Xeon).", "RPBE relaxation of a bulk crystal, in VASP, 2 runs (2 atoms): 9 to 11 s each on 16 vCPUs (AMD EPYC).", "RPBE bands of a bulk crystal, in VASP (2 atoms): 84 s on 16 vCPUs (Intel Xeon).", "PBEsol bands with spin–orbit coupling of a bulk crystal, in VASP (2 atoms): 659 s on 16 vCPUs (AMD EPYC).", "PBEsol relaxation of a wire, in VASP, 2 runs (12 atoms): 161 to 224 s each on 16 vCPUs (AMD EPYC).", "r²SCAN relaxation of a wire, in VASP, 2 runs (12 atoms): 397 to 577 s each on 16 vCPUs (AMD EPYC).", "r²SCAN single point of a wire, in VASP, 5 runs (12 atoms): 285 to 1,200 s each on 16 vCPUs (AMD EPYC, Intel Xeon).", "r²SCAN bands of a wire, in VASP (12 atoms): 1,419 s on 16 vCPUs (AMD EPYC).", "r²SCAN single point of a bulk crystal, in VASP (2 atoms): 83 s on 16 vCPUs (AMD EPYC).", "PBEsol bands of a wire, in VASP (12 atoms): 915 s on 16 vCPUs (Intel Xeon).", "PBEsol single point of a wire, in VASP (12 atoms): 119 s on 16 vCPUs (AMD EPYC).", "PBEsol single point of a bulk crystal, in VASP (2 atoms): 15 s on 16 vCPUs (AMD EPYC).", "RPBE bands of a wire, in VASP (12 atoms): 1,080 s on 16 vCPUs (AMD EPYC).", "RPBE single point of a wire, in VASP (12 atoms): 158 s on 16 vCPUs (AMD EPYC).", "RPBE single point of a bulk crystal, in VASP (2 atoms): 18 s on 16 vCPUs (AMD EPYC).", "PBEsol bands with spin–orbit coupling of a wire, in VASP (12 atoms): 1,617 s on 16 vCPUs (AMD EPYC)."]}